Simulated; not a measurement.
{"formula": "AgAl7", "space_group": "P-1", "property": "relaxed structure and formation energy", "method": {"name": "r²SCAN", "program": "dft", "known_error": "On alloys and other crystals with few anions or none in our tests, it missed measured formation enthalpies by 0.05 eV per atom and volumes by 1.5% on average. Its competing phases and elements may have used any of our builds. Put on one zero, their energies agreed within 0.13 meV per atom in nine of ten, but about one magnetic run in fifty ended in another state."}, "notes": ["A learned potential took the relaxation's first steps, and DFT finished it. No distortion of lower symmetry was looked for, except any that an order of spins or orbitals brings, so the crystal may be unstable against one.", "The hull is built from a list of measured and predicted phases of these elements, in the same method. Most of those were relaxed by a learned potential and then loosely by DFT, which in a few left the potential's cell as it was.", "In our tests the cohesive energies of 22 transition metals missed by 0.4 eV per atom on average, and a compound carries its elements' errors in proportion.", "The states at the Fermi level are averaged over about 0.1 eV.", "A label such as Al1 counts that element's sites, in the structure's order.", "The formation energy is relative to fcc Ag and fcc Al."], "caution": "Some of these results are doubtful; see the notes after them.", "structure": {"cell": {"a": 4.922, "b": 4.938, "c": 5.643, "alpha": 89.95, "beta": 106.48, "gamma": 99.65}, "sites": [["Ag", "1a", 0, 0, 0], ["Al", "1b", 0, 0, 0.5], ["Al", "2i", 0.0013, 0.5012, 0.7468], ["Al", "2i", 0.4999, 0.7487, 0.1261], ["Al", "2i", 0.4989, 0.2532, 0.3754]], "relaxed_in": "r²SCAN", "before_relaxation": {"source": "a calculated one from the Alexandria database", "space_group": "P-1", "cell": {"a": 4.937, "b": 5.008, "c": 5.713, "alpha": 90.56, "beta": 105.66, "gamma": 99.75}, "sites": [["Ag", "1a", 0, 0, 0], ["Al", "1b", 0, 0, 0.5], ["Al", "2i", 0.0005, 0.5013, 0.7462], ["Al", "2i", 0.4992, 0.7477, 0.1248], ["Al", "2i", 0.4998, 0.255, 0.3763]]}}, "values": {"formation_energy_eV_per_atom": 0.03, "energy_above_hull_meV_per_atom": 40, "cohesive_energy_eV_per_atom": 3.47, "band_gap_eV": 0.0, "states_at_fermi_level_per_eV_per_atom": 0.36, "unenhanced_sommerfeld_coefficient_mJ_per_K2_per_mol_of_atoms": 0.85, "density_g_per_cm3": 3.81, "volume_Å3_per_atom": 16.19, "magnetic_order": "none", "dimensions_of_bonding": 3, "is_polar": false, "nearest_neighbours_Å": {"Al–Al": 2.78, "Ag–Al": 2.82}, "neighbours": {"Ag": "12 Al at 2.82 to 2.86 Å [cuboctahedron]", "Al1": "2 Ag at 2.82 Å and 10 Al (4 at 2.83, 4 at 2.84 and 2 at 2.86 Å) [cuboctahedron]", "Al2": "10 Al at 2.78 to 2.86 Å and 2 Ag at 2.85 and 2.86 Å [cuboctahedron]", "Al3": "10 Al at 2.81 to 2.86 Å and 2 Ag at 2.84 and 2.85 Å [cuboctahedron]", "Al4": "11 Al at 2.81 to 2.87 Å and 1 Ag at 2.85 Å [cuboctahedron]"}, "lowest_mixture_of_other_formulas": [{"formula": "Al", "share_of_atoms": 0.75}, {"formula": "AgAl", "space_group": "Pmmn", "share_of_atoms": 0.25, "formation_energy_eV_per_atom": -0.043, "structure_is_from": "Alexandria"}], "energy_above_that_mixture_meV_per_atom": 40}, "notes_on_the_results": {"notes": ["Another structure of this formula, one from Alexandria in space group R-3m, lies 32 meV per atom below the crystal. That structure has a formation energy of −0.002 eV per atom and 16.1 Å³ per atom, and is listed with 8 atoms in its primitive cell. On its own mesh of k-points, that structure's gap is zero in r²SCAN.", "No moments survive from a start with parallel spins."]}, "run_times": {"relaxation_and_ground_state": ["The learned potential PET-MAD, first guess at the structure, which DFT may not use (8 atoms): 12 s on 4 vCPUs (AMD EPYC).", "r²SCAN single point, 2 runs (8 atoms): 9 s (280 k-points, light settings) and 12 s (75 k-points, spin-polarised) on 4 vCPUs (Intel Xeon).", "r²SCAN single point, 2 runs (8 atoms): 7 s (280 k-points, spin-polarised, light settings) and 13 s (700 k-points) on 16 vCPUs (Intel Xeon).", "r²SCAN relaxation, 2 runs (8 atoms): 12 s (320 k-points, 5 steps) and 19 s (700 k-points, 6 steps) on 16 vCPUs (Intel Xeon).", "r²SCAN single point with band energies (8 atoms, 384 k-points, bands at 898 k-points): 13 s on 16 vCPUs (Intel Xeon).", "Together these used 19 vCPU-minutes."]}}